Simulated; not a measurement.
{"formula": "KH3F4", "space_group": "R-3c", "property": "phonon spectrum", "method": {"name": "harmonic phonons by finite displacements in r²SCAN", "program": "The DFT code for the forces and phonopy 4.13 for the interpolation, with our own scripts for the force constants and sums", "known_error": "In our tests of r²SCAN on insulators without moments, the highest optical frequency at Γ, without any longitudinal shift, was typically 1.3% from the measured one (91 crystals) and the entropy at 298 K 1.2% (62), with nine in ten within about 6 and 4%, but one soft polar mode was 30% too low."}, "notes": ["The force constants are from frozen waves at 6 distinct wavevectors, on a superlattice that is at least 14 Å across.", "The LO–TO splitting is from Born charges and ε∞ found by perturbation theory with r²SCAN.", "The sums over the modes are given whether or not the crystal survives to each temperature, and leave out anharmonicity and thermal expansion.", "An instability between the calculated wavevectors could be missed, as could a weak one to a uniform strain.", "The Debye temperature is that of a Debye spectrum with the same mean frequency, and can lie far from the usual one, which rests on the sound waves.", "The dispersion's lines are in the reciprocal axes of the conventional cell, and run from Γ up to the wave that doubles the primitive cell. A point with * is interpolated, which is least sure for the lowest branches, and can make a real mode imaginary. At ζ = 0 the longitudinal modes have their shift for that direction.", "Wavevectors q are in the reciprocal axes of the conventional cell.", "The remaining notes are on the crystal's structure and ground state.", "The gap of a halide in r²SCAN is typically 25 to 35% too narrow, by our tests."], "structure": {"cell": {"a": 7.437, "c": 11.509}, "sites": [["K", "6b", 0, 0, 0], ["H", "18e", 0.1909, 0, 0.25], ["F", "6a", 0, 0, 0.25], ["F", "18e", 0.3226, 0, 0.25]], "relaxed_in": "r²SCAN", "starting_structure": "a measured one from the Crystallography Open Database"}, "values": {"has_imaginary_modes": false, "highest_frequency_cm-1": 3193, "optical_frequencies_at_gamma_cm-1": [65, 65, 67, 90, 92, 92, 95, 95, 106, 109, 116, 121, 121, 146, 146, 155, 155, 163, 170, 189, 189, 317, 317, 391, 391, 405, 405, 837, 889, 921, 921, 973, 974, 981, 981, 1017, 1017, 1019, 1019, 2813, 2813, 2821, 2821, 3136, 3189], "frequencies_at_zone_boundary_cm-1": {"q = (1/2, 0, 1/2)": [51, 51, 63, 63, 76, 76, 86, 86, 89, 89, 101, 101, 113, 113, 122, 122, 128, 128, 163, 163, 176, 176, 190, 190, 318, 318, 396, 396, 411, 411, 860, 860, 939, 939, 977, 977, 979, 979, 1013, 1013, 1035, 1035, 2812, 2812, 2884, 2884, 3170, 3170], "q = (0, 1/2, 1)": [52, 56, 61, 69, 75, 76, 78, 81, 90, 95, 97, 99, 101, 103, 116, 141, 148, 150, 160, 160, 172, 174, 184, 188, 315, 318, 396, 396, 398, 413, 855, 874, 941, 957, 967, 973, 980, 991, 1012, 1016, 1023, 1027, 2802, 2814, 2859, 2875, 3157, 3189], "q = (0, 0, 3/2)": [72, 72, 72, 72, 78, 78, 80, 80, 80, 80, 99, 99, 122, 122, 122, 122, 128, 128, 166, 166, 180, 180, 180, 180, 314, 314, 400, 400, 400, 400, 868, 868, 960, 960, 960, 960, 1000, 1000, 1014, 1014, 1014, 1014, 2827, 2827, 2827, 2827, 3175, 3175]}, "dispersion_cm-1": {"(ζ, 0, 0)": {"ζ = 0": [0, 0, 0, 65, 67, 69, 90, 92, 92, 95, 96, 106, 109, 116, 121, 121, 146, 155, 155, 163, 163, 170, 189, 211, 317, 317, 391, 405, 405, 422, 837, 889, 921, 931, 973, 974, 981, 981, 1017, 1019, 1019, 1045, 2813, 2821, 2821, 3012, 3136, 3189], "ζ = 3/4*": [53, 56, 57, 72, 72, 79, 81, 84, 88, 90, 97, 105, 109, 113, 125, 125, 132, 146, 158, 167, 175, 176, 181, 189, 315, 316, 394, 398, 402, 410, 858, 874, 941, 949, 971, 972, 981, 995, 1010, 1018, 1025, 1029, 2811, 2825, 2832, 2865, 3156, 3189], "ζ = 3/2": [52, 56, 61, 69, 75, 76, 78, 81, 90, 95, 97, 99, 101, 103, 116, 141, 148, 150, 160, 160, 172, 174, 184, 188, 315, 318, 396, 396, 398, 413, 855, 874, 941, 957, 967, 973, 980, 991, 1012, 1016, 1023, 1027, 2802, 2814, 2859, 2875, 3157, 3189]}, "(ζ, ζ, 0)": {"ζ = 0": [0, 0, 0, 65, 67, 69, 90, 92, 92, 95, 96, 106, 109, 116, 121, 121, 146, 155, 155, 163, 163, 170, 189, 211, 317, 317, 391, 405, 405, 422, 837, 889, 921, 931, 973, 974, 981, 981, 1017, 1019, 1019, 1045, 2813, 2821, 2821, 3012, 3136, 3189], "ζ = 1/3*": [45, 55, 63, 70, 72, 73, 85, 86, 88, 95, 96, 102, 106, 107, 122, 129, 131, 146, 159, 161, 171, 184, 185, 187, 317, 318, 394, 400, 402, 414, 861, 864, 944, 948, 968, 976, 979, 984, 1012, 1018, 1026, 1029, 2806, 2818, 2857, 2897, 3165, 3182], "ζ = 1/2": [52, 56, 61, 69, 75, 76, 78, 81, 90, 95, 97, 99, 101, 103, 116, 141, 148, 150, 160, 160, 172, 174, 184, 188, 315, 318, 396, 396, 398, 413, 855, 874, 941, 957, 967, 973, 980, 991, 1012, 1016, 1023, 1027, 2802, 2814, 2859, 2875, 3157, 3189]}, "(0, 0, ζ)": {"ζ = 0": [0, 0, 0, 65, 65, 90, 92, 92, 95, 95, 98, 106, 115, 116, 121, 121, 146, 146, 155, 155, 170, 189, 189, 194, 317, 317, 391, 391, 405, 405, 844, 889, 921, 921, 974, 981, 981, 1017, 1017, 1019, 1019, 1050, 2813, 2813, 2821, 2821, 3136, 3189], "ζ = 3/4": [39, 39, 61, 69, 69, 71, 85, 85, 95, 96, 96, 109, 116, 119, 119, 127, 133, 133, 168, 168, 170, 180, 187, 187, 316, 316, 393, 393, 405, 405, 851, 885, 935, 935, 976, 977, 977, 1009, 1009, 1024, 1024, 1035, 2814, 2814, 2831, 2831, 3145, 3193], "ζ = 3/2": [72, 72, 72, 72, 78, 78, 80, 80, 80, 80, 99, 99, 122, 122, 122, 122, 128, 128, 166, 166, 180, 180, 180, 180, 314, 314, 400, 400, 400, 400, 868, 868, 960, 960, 960, 960, 1000, 1000, 1014, 1014, 1014, 1014, 2827, 2827, 2827, 2827, 3175, 3175]}}, "density_of_states": {"bin_width_cm-1": 200, "percent_of_modes": [50, 8, 4, 0, 16, 9, 0, 0, 0, 0, 0, 0, 0, 0, 8, 4]}, "mean_frequency_cm-1": 714, "mean_frequency_by_element_cm-1": {"K": 122, "H": 1562, "F": 227}, "debye_temperature_of_the_mean_frequency_K": 1370, "widest_gap_cm-1": 1752, "branch_groups": [{"branches": 24, "range_cm-1": [0, 211], "kinetic_energy_percent": {"F": 74, "K": 25}}, {"branches": 2, "range_cm-1": [314, 320], "kinetic_energy_percent": {"F": 94}}, {"branches": 4, "range_cm-1": [391, 422], "kinetic_energy_percent": {"F": 94}}, {"branches": 2, "range_cm-1": [837, 889], "kinetic_energy_percent": {"H": 98}}, {"branches": 10, "range_cm-1": [921, 1050], "kinetic_energy_percent": {"H": 97}}, {"branches": 4, "range_cm-1": [2802, 3012], "kinetic_energy_percent": {"H": 94}}, {"branches": 2, "range_cm-1": [3136, 3193], "kinetic_energy_percent": {"H": 95}}], "zero_point_energy_meV_per_atom": 132.8, "vibrational_free_energy_meV_per_atom": {"50 K": 132, "100 K": 129, "200 K": 115, "298 K": 94, "600 K": 1, "1000 K": -170}, "vibrational_entropy_J_per_K_mol_atoms": {"50 K": 3.2, "100 K": 8.9, "200 K": 17.3, "298 K": 23.2, "600 K": 35.6, "1000 K": 46.1}, "isochoric_heat_capacity_J_per_K_mol_atoms": {"50 K": 5.9, "100 K": 10.3, "200 K": 13.8, "298 K": 15.8, "600 K": 19.5, "1000 K": 21.6}, "isochoric_specific_heat_at_298_K_J_per_g_K": 1.07, "mean_on_site_force_constant_N_per_m": {"K": 43, "H": 199, "F": 203}, "rms_displacement_along_one_axis_at_298_K_Å": {"K": 0.164, "H": 0.199, "F": 0.197}, "rms_displacement_along_one_axis_at_0_K_Å": {"K": 0.067, "H": 0.134, "F": 0.086}, "rms_displacement_by_axis_at_298_K_Å": {"K": {"c": 0.182, "perpendicular to c": 0.154}, "H": {"c": 0.223, "perpendicular to c": 0.186}, "F": {"c": 0.25, "perpendicular to c": 0.165}}}, "ground_state": {"method": "r²SCAN", "program": "dft", "energy_above_hull_meV_per_atom": 0, "magnetic_order": "none"}, "notes_on_the_results": {"notes": ["The optical frequencies at Γ are without the shift of the longitudinal modes, which takes none above the highest.", "The zone's boundary is listed only where a wave doubles the cell. The softest mode there has 85% of its kinetic energy on F and 13% on K, and moves the atoms mostly along c. F moves furthest."]}, "run_times": {"this_property": ["r²SCAN single point, 13 runs (16 atoms, 4×4×4 k-mesh): 8 to 15 s each on 4 vCPUs (AMD EPYC), summing to 3.0 min.", "r²SCAN single point, 48 runs: from 7 s (32 atoms, 32 k-points) to 23 s (64 atoms, 16 k-points) on 16 vCPUs (AMD EPYC), summing to 9.4 min.", "r²SCAN DFPT permittivity and Born charges with their ground state (16 atoms, 50 k-points, further k-points of its own for the field's response): 7 s on 16 vCPUs (AMD EPYC).", "phonopy, phonon spectrum and thermal properties from given force constants (16 atoms): 7 s on 4 vCPUs (Intel Xeon).", "phonopy, phonon density of states from given force constants (16 atoms): 3 s on 4 vCPUs (Intel Xeon).", "phonopy, phonon dispersion from given force constants (16 atoms): 2 s on 4 vCPUs (Intel Xeon).", "Together these used 2.8 vCPU-hours."]}}